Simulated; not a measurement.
{"formula": "Na3Pu2VSe6", "space_group": "C2/m", "property": "Bader charges", "method": {"name": "r²SCAN, with Bader's analysis of the density", "program": "our DFT code", "known_error": "In our tests on over 100 crystals, our DFT code's and VASP's mean charges of an element differed by 0.01 e in the median, and by about 0.3 e at most, in perchlorates, where our DFT code's match a calculation with all the electrons."}, "notes": ["A Bader charge is not an oxidation state: in a salt it's usually smaller, and in an alloy it also counts how the atoms share the space.", "Our own script averages the atoms' charges, and gives any maximum of the density on a bond between two like atoms of a non-metal or metalloid to those atoms.", "Electrons between the atoms, as in an electride, count as an atom's unless the density has a maximum there.", "The values leave out spin–orbit coupling.", "The remaining notes are on the crystal's structure and ground state.", "A partly filled 5f shell has several states in r²SCAN, and a calculation can end in one that is up to 0.1 eV per atom above the lowest, with another gap and another ranking of the magnetic orders.", "r²SCAN puts the filled 5f levels of plutonium too high and the empty ones too low, which can close a gap, and then makes its magnetic order unreliable.", "r²SCAN can give a metal moments that are too large, or that the real one lacks, and can choose the wrong order."], "caution": "The crystal's structure or ground state is in some doubt; see the notes after the results.", "values": {"mean_charges_e": {"Na": 0.86, "Pu": 1.75, "V": 1.34, "Se": -1.24}, "mean_basin_volumes_Å3": {"Na": 9.7, "Pu": 20.8, "V": 12.4, "Se": 35.8}}, "structure": {"cell": {"a": 7.001, "b": 12.317, "c": 7.301, "beta": 109.02}, "sites": [["Na", "2a", 0, 0, 0], ["Na", "4g", 0, 0.3304, 0], ["Pu", "4h", 0, 0.1653, 0.5], ["V", "2d", 0, 0.5, 0.5], ["Se", "4i", 0.2613, 0, 0.7268], ["Se", "8j", 0.2309, 0.3433, 0.7246]], "relaxed_in": "r²SCAN", "starting_structure": "a calculated one from the Alexandria database"}, "ground_state": {"method": "r²SCAN", "program": "our DFT code", "energy_above_hull_meV_per_atom": 22, "magnetic_order": "ferromagnetic", "kind_of_order_is_decided_in_this_method": false}, "notes_on_the_results": {"notes": ["The remaining notes are on the crystal's structure and ground state.", "The ground state's moments on plutonium are the spins alone, without the orbital moments that spin–orbit coupling brings. The real moments on plutonium, and their order, may be quite different, or they may vanish.", "The magnetic order is undecided, since the lowest states are too close to rank with confidence.", "The ground state's bands, in r²SCAN, touch or overlap only slightly, and that functional can close a real gap.", "Spin–orbit coupling takes the ground state's density of states at the Fermi level from 0.17 to 0.31 per eV per atom."]}, "run_times": {"this_property": ["Our DFT code, r²SCAN single point with Bader charges (12 atoms, 288 k-points, spin-polarised): 2.3 min on 16 vCPUs (Intel Xeon)."]}}